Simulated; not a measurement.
{"defect": "a dangling bond on N, backed by three Ga", "passivant": "O in place of the N", "place": "1.1 Å into the GaN from interface 2, the N face, (000-1), of GaN under SiO₂", "stack": "SiO₂ on the polar faces of GaN", "series": ["one dangling bond's passivants (at H176, a dangling bond on N, backed by three Ga) in a stack of SiO₂ on the polar faces of GaN, by the passivant", "O in place of the N on the dangling bonds in a stack of SiO₂ on the polar faces of GaN"], "model": "The clean cell has 266 atoms and is 11.5 × 11.5 Å in the plane. It repeats 12 Å of GaN and 13 Å of amorphous SiO₂, with no vacuum. In the plane the GaN has r²SCAN's lattice constant (a = 3.184 Å). The film is one small, fully bonded network of about 2.3 g/cm³, which stands in for the glass. Interface 1 has 12 Ga–O bonds to the film. Interface 2 has seven N–Si and four N–Ga bonds to the film, with four Ga atoms in the film beside it. Both faces' bonding was chosen by counting electrons, to fill every bond and to offset the crystal's polarisation. The cell has one threefold Ga atom and three threefold O atoms. The cell is one of 48 networks that were annealed by switching bonds under a model of springs, with six H atoms on chosen sorts of site. The learned potential PET-MAD relaxed the lowest, and r²SCAN chose among eight for a low energy, a clean gap, a small field in the channel and a usual density. The cell was aged until 47 anneals and pushes with PET-MAD proposed nothing that r²SCAN put 0.01 eV lower. r²SCAN then relaxed its atoms and its period. A real interface has many local structures, and this is only one.", "method": "Plane-wave PAW DFT in our DFT code, with waves that fade out about a cutoff of 510 eV and end at 561, the one k-point (¼, ¼, ¼) and 0.01 eV of Gaussian smearing. The meta-GGA r²SCAN and the screened hybrid HSE06 each relaxed all the atoms, at a fixed lattice. The learned potential PET-MAD, which knows no charge, relaxed 12 starts of the bare defect and 17 with the passivant, and proposed their forms. Rough neutral single points, and then the relaxed states' orbitals, suggested which charges could be stable with the Fermi level between about -1.1 and 4.8 eV on HSE06's scale below. No charge past ±4 was tried, nor past ±2 in a cell that differs from the clean one only by an O atom or an added H. r²SCAN relaxed the likeliest forms, and any that were built by rule, with the charge +1, 0 or −1 when bare and +2, +1 or 0 with the passivant. HSE06 relaxed the lowest of them, and further starts. Each charge's lowest state was then solved again with a free spin and a search for lower electronic states. A charge counts only if it stays at the defect, and its periodic images are removed by this study's own solution of Komsa and Pasquarello's model for layered dielectrics. The single points are only of the charges that HSE06 holds. So small a cell can't show a shallow level. A layer's band edges are calculated apart, in the same functional on a k-mesh, and lined up by the potential at its inner atoms. They are the bulk material's, and lack a thin layer's confinement, though a monolayer's are those of the lone sheet. A crystal's have r²SCAN's shift from spin–orbit coupling, which nothing else has, and a glass's lie in the tails of its bands. No energy has vibrations or temperature.", "known_errors": "Against 10 measured activation energies of H₂'s reaction with dangling bonds and of the H's loss, with zero-point terms, HSE06 was 0.35 eV off on average (16% of their size). That missed our marks, but beat predicting no change between like cases. The others' mean misses were: HISS 0.36 eV (17%), r²SCAN 0.39 eV (18%). At the Si and Ge of a channel, its barriers counted from H₂ in the gas were on average 0.33 eV too low (21%), and its energies to free an H atom 0.48 eV too high (18%). Some of the measured barriers count from H₂ dissolved in the oxide, which could move that first error by 0.1 eV (6%) either way. Those are all in Si, SiGe, SiC or SiO₂, and no other material's, passivant's or step's energy was checked. r²SCAN's anharmonic X–H stretches were on average 2.6% from 12 measured ones, some of them on free surfaces. That failed our check, as it did no better between like cases than predicting no change. Against 10 measured levels of dangling bonds at Si and SiC under SiO₂, HSE06 was 0.58 eV off on average (28% of the gap). That failed our check, as it did no better between like cases than predicting no change. On Si its +1/0 levels were on average 0.31 eV too low (28%), and its 0/−1 levels 0.13 eV too high (12%). On SiC those of a C adatom over a second-layer C, which may not be the measured centre, were 2.01 eV too high (62%). On the hollow site, which was tried afterwards, its +1/0 level was 0.43 eV too low (13%), and its 0/−1 level 0.92 eV too high (28%). Against 46 measured levels of main-group defects in bulk crystals, placed in the middle of such stacks' channels, HSE06 gave a value for 43, and was 0.13 eV off on average (7% of the gap). That missed our marks, but beat predicting no change between like cases. Against 24 measured levels of transition metals placed likewise, HSE06 was 0.18 eV off on average (13% of the gap). That passed our check. Against 9 measured levels in insulators, which are less surely assigned, HSE06 gave a value for 7, and was 0.54 eV off on average (8% of the insulator's calculated gap), mostly too low. That missed our marks, but beat predicting no change between like cases. Against 36 measured valence offsets at insulators, HSE06 was 0.73 eV off on average (36% of their size), mostly too low. That missed our marks, but beat predicting no change between like cases. HSE06's isotropic hyperfine couplings were a median of 22% from 9 measured ones. That missed our marks, but beat predicting no change between like cases. This stack's HSE06 barrier for holes from GaN into amorphous SiO₂, at its (0001) face, is 1.16 eV (53%) under the median of 4 laboratories' measurements, which span 1.4 eV. This stack's HSE06 barrier for holes from GaN into amorphous SiO₂, at its (000-1) face, is 1.60 eV (60%) under the median of 2 laboratories' measurements, which span 1.1 eV. This stack's HSE06 barrier for electrons from GaN into amorphous SiO₂, at its (0001) face, is 0.31 eV (11%) over one laboratory's measurement. This stack's HSE06 barrier for electrons from GaN into amorphous SiO₂, at its (000-1) face, is 1.10 eV (52%) over one laboratory's measurement. A 4×4 k-mesh moved r²SCAN's formation energies of seven defects by up to 0.03 eV (about 1%) in a stack on Si that is 12 Å wide, and a Si vacancy's by 0.18 eV (about 5%) in one of 11 Å. The search for forms had one round unless the method says two, and it can miss a lower one, above all in a glass. After one round, a harder search put some charge over 0.1 eV lower in r²SCAN in 18 of 70 random defects, by 0.55 eV on average (19% of those formation energies) and up to 1.3. After two, a third round did so in 8 of 50 others, by 0.47 eV on average (23% of those formation energies) and up to 1.0. A state with fewer than two unpaired electrons had our DFT code's light search for lower electronic states, and its standard one lowered none of 180 such states. In 139 defects, VASP's r²SCAN levels on the same structures differed by 0.02 eV on average (0.8% of the first layer's HSE06 gap). In 73 cases drawn at random, a wider search from another seed found a passivated form over 0.1 eV lower in r²SCAN for 21, by up to 3.44 eV (74% of its binding energy). In 69 cases, VASP's r²SCAN binding energy on the same structures differed by 0.03 eV on average (0.5%).", "notes": ["Bare: At a level outside the gap of GaN, one of the two charges would in time give its carrier to those bands. It stays at the defect here, since this thin cell's gap is wider or its own atoms hold it.", "With the passivant: None of the other charges that were tried gave HSE06 a deep level in that range. This cell can't show a shallow level."], "conventions": "Edges, levels and orbitals count from each functional's own valence edge of GaN, where that layer comes nearest to the bare defect. A built-in field makes that edge vary with depth, which moves any energy that changes the charge. A binding energy is what it takes to remove the passivant, and a reaction energy is negative where passivation gives energy off. An energy at an edge or at mid-gap has the Fermi level there in GaN, and each defect in its lowest held charge. Atoms keep their numbers in the clean stack, added ones follow those, and z runs across the layers. Each near atom is at its periodic image nearest the defect, so a bond may cross the cell's edge. An IAO charge is an atom's charge in our DFT code's intrinsic atomic orbitals.", "band_edges_eV": {"HSE06": {"GaN": {"valence": 0.0, "conduction": 3.21}, "amorphous SiO₂": {"valence": -1.06, "conduction": 6.41}}, "HISS": {"GaN": {"valence": 0.0, "conduction": 4.06}, "amorphous SiO₂": {"valence": -1.29, "conduction": 7.25}}, "TASK": {"GaN": {"valence": 0.0, "conduction": 3.11}, "amorphous SiO₂": {"valence": -0.89, "conduction": 7.6}}, "r²SCAN": {"GaN": {"valence": 0.0, "conduction": 2.36}, "amorphous SiO₂": {"valence": -0.76, "conduction": 5.6}}, "G₀W₀ from HSE06, in the bulk crystal, on HSE06's scale, with no like correction to the defect's levels": {"known_error": "G₀W₀'s edges aren't shown to be better than the hybrids'. It has no vertex terms or vibrations, its gap of Si is 1.41 eV, or 26% over the 1.12 measured at room temperature, and a start from r²SCAN made seven crystals' gaps 6 to 15% narrower.", "GaN": {"valence": -0.8, "conduction": 3.11}}}, "reaction_energy_at_mid-gap_eV": {"exchanging atoms with O₂ molecules and N₂ molecules": {"HSE06": -4.38, "HISS": -4.44, "r²SCAN": -4.29}}, "effect on the gap of GaN": {"bare, it has a deep level in the gap; with the passivant, it is neutral across the gap": ["HSE06", "HISS", "r²SCAN"]}, "lowest_held_charges_as_the_Fermi_level_rises_through_that_gap": {"bare": {"HSE06": ["0", "−1"], "HISS": ["0", "−1"], "TASK": ["0", "−1"], "r²SCAN": ["0", "−1"]}, "passivated": {"HSE06": ["0"], "HISS": ["0"], "r²SCAN": ["0"]}}, "charge_transition_levels_eV": {"bare": {"+1/0": {"HSE06": -0.05, "HISS": 0.0, "TASK": -0.84, "r²SCAN": -0.73}, "0/−1": {"HSE06": 1.82, "HISS": 2.25, "TASK": 1.3, "r²SCAN": 1.32}}, "passivated": "No deep level was found."}, "agreement_of_the_functionals": {"all_give_the_reaction_with_the_elements_one_sign": true, "all_give_one_effect_on_the_gap": true}, "bare_at_mid-gap_in_HSE06": [{"charge": "0", "net_spin_moment_mu_B": 1, "atoms": [{"atom": "N4", "bonds_angstrom": {"Ga17": 1.9, "Ga20": 1.9, "Ga18": 1.904}, "bond_angles_degrees": [114.7, 118.1, 120.3], "iao_charge": -0.57, "iao_charge_in_the_clean_stack": -0.83}], "largest_move_of_a_host_atom_angstrom": {"within 5 Å": 0.19, "beyond": 0.08}, "hirshfeld_spins": {"N4": 0.75}, "hyperfine_couplings_MHz": [{"atom": "N4", "isotope": "N-14", "isotropic": 37.1, "principal_values": [-3.1, -3.0, 117.5]}, {"atom": "Ga20", "isotope": "Ga-69", "isotropic": -100.5, "principal_values": [-102.7, -101.2, -97.7]}, {"atom": "O213", "isotope": "O-17", "isotropic": -14.7, "principal_values": [-23.4, -10.3, -10.3]}, {"atom": "N33", "isotope": "N-14", "isotropic": 6.1, "principal_values": [3.8, 3.8, 10.8]}], "localised_orbitals": [{"eV": 2.41, "spin": "down", "filling": 0.0, "share_on_the_near_atoms": 0.92, "largest_shares": {"N4": 0.68}}], "included_correction_for_periodic_images_eV": 0.0}], "passivated_in_HSE06": [{"charge": "0", "net_spin_moment_mu_B": 0, "atoms": [{"atom": "O267", "bonds_angstrom": {"Ga20": 1.87, "Ga18": 1.874, "Ga17": 1.879}, "bond_angles_degrees": [114.6, 118.2, 119.6], "iao_charge": -0.74}], "new_bonds_angstrom": {"Ga17–O267": 1.88, "Ga18–O267": 1.87, "Ga20–O267": 1.87}, "largest_move_of_a_host_atom_angstrom": {"within 5 Å": 0.15, "beyond": 0.08}, "included_correction_for_periodic_images_eV": 0.0, "near_atoms_angstrom": {"O267": [0.0, 0.0, 0.0], "Ga20": [1.77, 0.47, 0.39], "Ga18": [-1.34, 1.27, 0.31], "Ga17": [-0.39, -1.83, 0.21], "O213": [-0.89, -1.25, -2.21], "Ga49": [-0.02, -0.04, 2.85], "N32": [-0.43, -1.84, 2.2], "N33": [-1.35, 1.26, 2.24], "N35": [1.77, 0.47, 2.3], "N8": [2.13, 2.16, -0.38], "O171": [1.5, -0.12, -2.72], "N5": [-0.87, 2.99, -0.42], "N1": [-2.22, -2.25, -0.25], "N2": [-3.08, 0.74, -0.28], "N7": [3.08, -0.8, -0.23], "N12": [0.93, -3.06, -0.51], "H173": [3.04, -0.83, -1.26]}}], "charges_tried_and_not_held_with_the_passivant": {"HSE06": {"+2": "the charge or a change of bonds went elsewhere in the stack", "+1": "an electron lay in the stack's own empty states, wholly or in part"}, "r²SCAN": {"+2": "a hole lay in the stack's own filled states, wholly or in part", "+1": "a hole lay in the stack's own filled states, wholly or in part"}}, "run_times": ["r²SCAN relaxation in our DFT code, 8 runs (265 to 266 atoms): 59 to 656 s each on 16 vCPUs (AMD EPYC, Intel Xeon).", "search of the defect's forms with the learned potential PET-MAD, 2 runs (265 atoms): 138 to 173 s each on 16 vCPUs (AMD EPYC, Intel Xeon).", "r²SCAN single point with a search for lower states in our DFT code, 6 runs (265 to 266 atoms): 202 to 746 s each on 16 vCPUs (AMD EPYC, Intel Xeon).", "r²SCAN rough single points on the proposed forms in our DFT code, 3 runs (265 atoms): 85 to 202 s each on 16 vCPUs (AMD EPYC, AMD EPYC 9755, Intel Xeon).", "HSE06 relaxation in our DFT code, 3 runs (265 to 266 atoms): 371 to 495 s each on 16 vCPUs (AMD EPYC, Intel Xeon).", "HSE06 single point with a search for lower states in our DFT code (266 atoms): 41 s on one H200.", "HSE06 relaxation in our DFT code (265 atoms): 432 s on 32 vCPUs (Intel Xeon).", "HSE06 single point with a search for lower states in our DFT code, 3 runs (265 atoms): 911 to 2,501 s each on 32 vCPUs (Intel Xeon).", "HISS single point with a search for lower states in our DFT code, 3 runs (265 atoms): 933 to 2,980 s each on 32 vCPUs (AMD EPYC, Intel Xeon).", "HISS single point with a search for lower states in our DFT code (266 atoms): 93 s on one H200.", "TASK single point with a search for lower states in our DFT code, 4 runs (265 to 266 atoms): 142 to 501 s each on 16 vCPUs (AMD EPYC, Intel Xeon, Intel Xeon 6975P-C).", "r²SCAN relaxation in our DFT code, 7 runs (265 atoms): 11 to 30 s each on one H100.", "r²SCAN single point with a search for lower states in our DFT code (265 atoms): 13 s on one H100.", "HSE06 relaxation in our DFT code, 3 runs (265 atoms): 16 to 102 s each on one H100.", "HSE06 single point with a search for lower states in our DFT code (265 atoms): 39 s on one H100.", "HISS single point with a search for lower states in our DFT code (265 atoms): 87 s on one H100."]}